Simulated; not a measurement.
{"formula": "NaErMgCl6", "space_group": "P-31c", "property": "band gap", "method": {"name": "HSE06, without phonons or spin–orbit coupling", "program": "our DFT code"}, "notes": ["HSE06's band edges were sought on its k-mesh, at points where the ground state's bands lie at or near their edges, and where its own levels pointed to a narrower gap. So a place that symmetry doesn't fix is usually taken from those bands, and is only rough.", "Real 4f levels can lie within the gap, and absorb light below it.", "Coordinates of k are in the reciprocal axes of the conventional cell.", "The remaining notes are on the crystal's structure and ground state.", "Er is calculated as trivalent, with its 4f electrons held in the core, so their moment and levels are left out. Its PAW file is pslibrary's, regenerated with an added f projector that was set by agreement with VASP."], "structure": {"cell": {"a": 6.535, "c": 12.042}, "sites": [["Na", "2b", 0, 0, 0], ["Er", "2c", "1/3", "2/3", 0.25], ["Mg", "2d", "2/3", "1/3", 0.25], ["Cl", "12i", 0.0122, 0.3601, 0.631]], "relaxed_in": "r²SCAN+rVV10", "starting_structure": "a calculated one from the Alexandria database"}, "values": {"band_gap_eV": 6.63, "gap_type": "indirect", "valence_top_at": "Γ", "conduction_bottom_at": "near k = (0.67, −0.33, 0.2)", "least_direct_gap_eV": 6.7, "least_direct_gap_at": "Γ"}, "ground_state": {"method": "r²SCAN+rVV10", "program": "our DFT code", "energy_above_hull_meV_per_atom": 0, "band_gap_eV": 5.73, "magnetic_order_without_4f_moments": "none"}, "notes_on_the_results": {"on_the_method": {"known_error": "In our tests on 19 halides to which it gave over 6 eV, HSE06 was 2 eV narrower than the measured gap on average."}}, "run_times": {"this_property": ["Our DFT code, HSE06 single point with band energies (18 atoms, 18 k-points, bands at 6 k-points): 1.9 min on 16 vCPUs (Intel Xeon)."]}}